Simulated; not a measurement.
{"formula": "Cs2FeGaS4", "space_group": "C2", "property": "magnetic ground state among collinear orders", "method": {"name": "r²SCAN+rVV10", "program": "dft", "known_error": "On insulators without a U in our tests, it told rightly whether a magnet has a net moment or is an antiferromagnet in 124 of 135, missed measured ordered moments by 0.4 μB on average, and gave an order to 9 of 22 that really have none. Its competing phases and elements may have used any of our builds. Put on one zero, their energies agreed within 0.13 meV per atom in nine of ten, but about one magnetic run in fifty ended in another state."}, "notes": ["The moments are spins alone, and a site's is that within a sphere whose radius is about 0.4 of its atom's shortest bond.", "A label such as S1 counts that element's sites, in the structure's order.", "Without a U, the gap in r²SCAN+rVV10 of a compound with moments on an open d shell can be several times too narrow."], "caution": "Some of these results are doubtful; see the notes after them.", "values": {"magnetic_order": "antiferromagnetic", "kind_of_order_is_decided_in_this_method": true, "net_moment_μB_per_formula_unit": 0.0, "site_moments_μB": {"Fe": [3.6, -3.6], "S1": [0.14, -0.14], "S2": [0.14, -0.14]}, "list_of_orders": [{"order": "the ground state's order (spins opposed in all of the Fe–Fe pairs at 5.76 Å and all at 7.12 Å)", "energy_meV_per_magnetic_atom": -28}, {"order": "spins opposed in all of the Fe–Fe pairs at 5.76 Å and half at 7.12 Å", "energy_meV_per_magnetic_atom": -26}, {"order": "spins opposed in all of the Fe–Fe pairs at 5.76 Å and none at 7.12 Å", "energy_meV_per_magnetic_atom": -25}, {"order": "spins opposed in none of the Fe–Fe pairs at 5.76 Å and half at 7.12 Å", "energy_meV_per_magnetic_atom": -6.7}, {"order": "parallel spins", "energy_meV_per_magnetic_atom": 0}]}, "structure": {"cell": {"a": 7.36, "b": 12.17, "c": 5.773, "beta": 112.72}, "sites": [["Cs", "2a", 0, 0, 0], ["Cs", "2b", 0, 0.2905, 0.5], ["Fe", "2a", 0, 0.6426, 0], ["Ga", "2b", 0, 0.6484, 0.5], ["S", "4c", 0.1843, 0.5433, 0.3452], ["S", "4c", 0.1847, 0.7475, 0.8454]], "relaxed_in": "r²SCAN+rVV10", "starting_structure": "a calculated one from the Alexandria database"}, "ground_state": {"method": "r²SCAN+rVV10", "program": "dft", "energy_above_hull_meV_per_atom": 60}, "notes_on_the_results": {"notes": ["By their coarse meshes of k-points, the list's energies can be several meV off.", "Spins are opposed in all of the Fe–Fe pairs at 5.77 Å and in all at 7.11 Å.", "This is the lowest state found from seven collinear starts. The list's distances and energies, per Fe, are from rougher runs with fewer k-points, on the structure relaxed from parallel spins. With the two compared states relaxed and with the full k-points, this state lies 28 meV per Fe below parallel spins. The list leaves out further states, from −5.6 up."]}}